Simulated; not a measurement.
{"formula": "Zn3Fe8GaO16", "space_group": "Pm", "property": "effective masses", "method": {"name": "r²SCAN+U without spin–orbit coupling or phonons, as the bare bands' conductivity masses, averaged over each edge's carriers at 300 K", "program": "The DFT code and BoltzTraP2 26.3.1"}, "notes": ["A carrier's mass is the harmonic mean over directions.", "The distance to the next band is the least at one k-point, among the states within 0.1 eV of the edge.", "A density-of-states mass is that of one band with both spins which would hold as many carriers.", "The moments are held in their order, which a real crystal may have lost at 300 K. Another order, even of nearly the same energy, can halve or double a heavy mass.", "Values are capped at 50 mₑ. A heavier mass is only rough, and the interpolation's noise can make it far too light.", "The calculated cell is nearly 2 copies of a smaller one. That folds the bands, so the next band can be the same one, brought from another wavevector.", "These masses can depend strongly on the U, and with the same U two codes differed by a quarter in one of our tests. Real carriers in such a crystal may hop as small polarons, which are left out.", "The remaining notes are on the crystal's structure and ground state.", "In our tests on oxides, the gap in r²SCAN with a U missed measured ones by 0.5 eV on average, and was about as often too wide as too narrow.", "r²SCAN+U can choose the wrong magnetic order, or give one to a crystal that really has none.", "With a U, an order of the d orbitals can distort a crystal far more than it really does."], "caution": "Some of these results are doubtful; see the notes after them.", "values": {"electron_mass_mₑ": 2.4, "electron_masses_by_direction_mₑ": {"along a": 1.4, "along b": 1.9, "along c": 40}, "electron_density_of_states_mass_mₑ": 1.8, "effective_density_of_conduction_states_at_300_K_per_cm3": 6e+19, "distance_to_the_next_conduction_band_of_its_spin_eV": 0.11, "distance_to_the_conduction_bottom_of_the_other_spin_eV": 0.13, "hole_mass_mₑ": 3.4, "hole_masses_by_direction_mₑ": {"along a": 1.8, "along b": 3.2, "along c": "over 50"}, "hole_density_of_states_mass_mₑ": 3.1, "effective_density_of_valence_states_at_300_K_per_cm3": 1.4e+20, "distance_to_the_next_valence_band_of_its_spin_eV": 1.74, "distance_to_the_valence_top_of_the_other_spin_eV": 0.97}, "structure": {"cell": {"a": 5.955, "b": 5.998, "c": 8.425, "beta": 90.21}, "sites": [["Zn", "1a", 0, 0, 0], ["Zn", "1a", 0.4977, 0, 0.2443], ["Zn", "1b", 0.5027, 0.5, 0.4988], ["Fe", "1a", 0.2481, 0, 0.6207], ["Fe", "1a", 0.7437, 0, 0.6229], ["Fe", "1b", 0.2484, 0.5, 0.1243], ["Fe", "1b", 0.7488, 0.5, 0.1239], ["Fe", "2c", 0.4961, 0.2459, 0.8681], ["Fe", "2c", 0.9999, 0.2495, 0.3734], ["Ga", "1b", 0.9927, 0.5, 0.7452], ["O", "1a", 0.2254, 0, 0.3779], ["O", "1a", 0.269, 0, 0.8673], ["O", "1a", 0.729, 0, 0.8647], ["O", "1a", 0.7693, 0, 0.3834], ["O", "1b", 0.2308, 0.5, 0.3627], ["O", "1b", 0.2541, 0.5, 0.8748], ["O", "1b", 0.7383, 0.5, 0.8786], ["O", "1b", 0.7687, 0.5, 0.3598], ["O", "2c", 0.4978, 0.2729, 0.1078], ["O", "2c", 0.5082, 0.238, 0.6347], ["O", "2c", 0.9877, 0.2476, 0.6166], ["O", "2c", 0.9986, 0.2709, 0.1321]], "relaxed_in": "r²SCAN+U (U = 2.5 eV on Fe)", "starting_structure": "a guess, made by putting other elements into another crystal's structure, and relaxing or resizing it with learned potentials"}, "ground_state": {"method": "r²SCAN+U", "program": "dft", "energy_above_hull_meV_per_atom": 16, "magnetic_order": "ferrimagnetic"}, "notes_on_the_results": {"notes": ["Holes: 1.78 mₑ along a, 3.16 along b and 5200 along c, with a harmonic mean of 3.41. Their density-of-states mass, that of one band with both spins which would hold as many carriers as all their valleys do, is 3.13 mₑ. At the edge's own wavevector, the next band of its spin lies 2.00 eV lower. Among the states within 0.1 eV of the edge, that vertical distance falls to about 1.74 eV. The other spin's edge lies about 0.97 eV lower.", "The gap of these bands, 0.26 eV, is well under HSE06's, 0.52, but HSE06 can overstate the gaps of such compounds, so either may be the nearer.", "The real crystal may be a metal, without these band edges.", "The remaining notes are on the crystal's structure and ground state.", "The crystal's relaxation began in space group P-4m2 with 28 atoms in the primitive cell, and didn't keep that symmetry.", "Against the structure on which the magnetic orders were first compared, the lowest one's relaxation shifts atoms by up to 0.07 Å."], "on_the_method": {"known_error": "We have no test on magnets or on bands as narrow as its holes', whose masses depend strongly on the functional and the U, and whose real carriers often hop as small polarons."}}, "run_times": {"this_property": ["r²SCAN+U single point with band energies, 6 runs (28 atoms, 140 k-points, spin-polarised): from 49 s (bands at 1 k-point) to 3.8 min (bands at 297 k-points) on 16 vCPUs (AMD EPYC), summing to 15 min.", "BoltzTraP2, band interpolation and Boltzmann transport (28 atoms, 8 bands, 544 irreducible k-points): 7 s on 4 vCPUs (Intel Xeon).", "Together these used 4.1 vCPU-hours."]}}